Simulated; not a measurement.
{"step": "Hhfac* → hfac* + H*", "abbreviations": {"Hhfac": "hexafluoroacetylacetone (enol), C5H2O2F6", "hfac": "hexafluoroacetylacetonate, C5HO2F6"}, "face": "Ir(211)", "about": "Part of a network of reactions for the thermal atomic layer deposition of Ir on itself. The slab was cut from the crystal at rev-vdW-DF2's lattice (a = 3.859 Å), and is 8.5 Å thick, with its lowest 50% of atoms held. It has (111) terraces three atoms wide, between (100) steps. In rev-vdW-DF2's tests of this slab with Cl, CO and an adatom, a finer k-mesh than the energies' moved an energy of adsorption by up to 0.008 eV (0.4%), a wider cell (where the site was the same) by 0.009 eV (0.5%), and more held layers by 0.02 eV (1.2%), where the percentages are of those energies' mean size.", "method": "Plane-wave PAW DFT in our DFT code. rev-vdW-DF2 made the structures and vibrations, from starts that learned potentials proposed, and r²SCAN+rVV10, optB88-vdW and RPBE are single points on those structures. optB88-vdW is close kin to rev-vdW-DF2, so their agreement shows little, and RPBE has no dispersion, so it binds large fragments too weakly. A star marks what is adsorbed. Each fragment is alone in its cell on a clean face, where a film that grows is crowded and rough. Energies are electronic, with no zero-point energy unless they say so. The slab is Ir120, with its lowest 60 atoms held, in a cell of 1.82 nm² by 27.5 Å, with a dipole correction. Its k-mesh is 2×2 shifted for structures and 2×2 shifted for energies, which are extrapolated from a Gaussian smearing of 0.2 eV. Each energy had a search for lower electronic states. rev-vdW-DF2's also tested for a magnet, and the other methods have spin only where it found one. Wavenumbers are with the slab held still, so by the reduced mass the stretch of a bond to one of its atoms is too low, by up to about half where that atom is much the lighter. Reactants and products are each at their lowest found, and apart, from runs that aren't among those timed here. Free molecules and solids were relaxed in rev-vdW-DF2 too, in cells and meshes of their own, and each method has one cutoff for them and the slab. Atoms count as bonded within 1.22 times the sum of their covalent radii plus 0.1 Å, and hollows of different stacking aren't told apart.", "search": "The learned potential PET-MAD began 18 scans and 40 guesses with the bonds half made, and refined the lowest, which it also tried at 24 other places. Another learned potential climbed from 32 copies of the lowest tops. DFT tried 4 of the lowest paths, and a lower one may exist. Moves between sites and conformers are taken to be faster than the step. One calculator jumped between all these structures, which is the likely cause of any warning on its trajectory's energy.", "known_errors": ["Against 15 barriers of small molecules on Ru, Rh, Ir and NiAl, derived from measurements (three are those of functionals that match molecular beams, one of them RPBE), the mean absolute error was 0.41 eV (46% of the mean size) in rev-vdW-DF2, 0.50 (55%) in r²SCAN+rVV10, 0.35 (39%) in optB88-vdW and 0.16 (18%) in RPBE. On average rev-vdW-DF2 put the 7 from the gas 0.56 eV (77%) too low, the 5 splittings on the surface 0.29 eV (31%) too low and the 3 recombinations 0.28 eV (22%) too high. In rev-vdW-DF2, 29 differences between them of over 0.2 eV (0.87 on average) were 58% off, and 86% had the right sign. So rev-vdW-DF2 missed our pass mark (0.2 eV and 25%, with differences under 50% off and 85% right in sign). RPBE met it. Trends between faces are barely tested. No measured case had a halogen, a precursor or a large ligand, or was on Mo or a silicide.", "A random 162 steps were searched again on PET-MAD alone, about three times as hard and from another seed. In rev-vdW-DF2 its top was over 0.1 eV lower (about 14% of a typical barrier) in 24, and that much higher in 11. Only 10 of the lower ones were converged saddles that lead to the products, and those were at most 0.5 eV lower.", "As a test of the program alone, VASP made r²SCAN+rVV10 single points on the same structures for 1099 steps of smaller fragments without spin. Its barriers differed from our DFT code's by a mean 0.004 eV (0.6% of their mean size), and by at most 0.03."], "outcome": "The top is a saddle that was converged on DFT's forces, with a negative curvature along its mode. DFT relaxations from its two sides gave the structures before and after it. Those could stop at 0.05 eV/Å, so either may be a shelf and no true minimum.", "top_above_the_reactants_eV": {"rev-vdW-DF2": 0.78, "r²SCAN+rVV10": 0.86, "optB88-vdW": 0.83, "RPBE": 1.07, "range": "0.29 eV, 33% of their mean size (0.08 eV without RPBE)"}, "top_above_the_free_molecule_eV": {"rev-vdW-DF2": -1.63, "r²SCAN+rVV10": -2.19, "optB88-vdW": -1.62, "RPBE": 0.3, "range": "2.49 eV, 174% of their mean size (0.57 eV without RPBE)", "signs": "differ, but only by RPBE's"}, "reaction_energy_eV": {"rev-vdW-DF2": -0.41, "r²SCAN+rVV10": -0.41, "optB88-vdW": -0.39, "RPBE": -0.55, "range": "0.16 eV, 36% of their mean size (0.02 eV without RPBE)", "signs": "agree"}, "rates": {"about": "By transition-state theory, at kT/h over the highest in free energy of the top and the two sides, with no tunnelling, diffusion or count of equivalent paths. Where two fragments meet, a constant is per site, and is to be multiplied by both coverages. The adsorbate's atoms vibrate harmonically on a rigid slab, with imaginary modes and those under 50 cm⁻¹ raised to that, which understates the entropy of what is loosely bound.", "°C": [200, 300, 400], "forward": {"rev-vdW-DF2_zero_point_change_to_the_top_eV": -0.2, "rev-vdW-DF2_prefactor_over_the_top_at_300_°C_per_s": "5.2e+12", "log10_rate_constant_per_s": {"rev-vdW-DF2": [6.5, 7.6, 8.4], "r²SCAN+rVV10": [5.7, 6.9, 7.9], "optB88-vdW": [6.0, 7.2, 8.1], "RPBE": [3.4, 5.1, 6.3], "range": [3.1, 2.5, 2.1], "range_without_RPBE": [0.8, 0.7, 0.5]}}, "backward": {"rev-vdW-DF2_zero_point_change_to_the_top_eV": -0.06, "rev-vdW-DF2_prefactor_over_the_top_at_300_°C_per_s": "3.4e+12", "log10_rate_constant_per_s": {"rev-vdW-DF2": [0.4, 2.5, 4.1], "r²SCAN+rVV10": [-0.5, 1.8, 3.4], "optB88-vdW": [0.1, 2.3, 3.8], "RPBE": [-4.1, -1.2, 0.9], "range": [4.5, 3.7, 3.2], "range_without_RPBE": [0.9, 0.7, 0.7]}}, "from_the_gas": {"about": "Of an ideal gas that is trapped at every collision, and then either leaves or takes this step, on 15 sites a nm².", "collisions_per_site_and_s_at_10_Pa": [5600.0, 5100.0, 4700.0], "log10_chance_per_collision": {"rev-vdW-DF2": [0.0, 0.0, 0.0], "r²SCAN+rVV10": [0.0, 0.0, 0.0], "optB88-vdW": [0.0, 0.0, 0.0], "RPBE": [-8.0, -7.6, -7.3], "range": [8.0, 7.6, 7.3], "range_without_RPBE": [0.0, 0.0, 0.0]}}}, "in_rev-vdW-DF2": {"apart": {"Hhfac*": "O to 1 Ir; C to 1 Ir (×3)", "H*": "H to 2 Ir", "hfac*": "O to 1 Ir (×2); C to 1 Ir (×2)"}, "along_the_path": {"before": {"eV_against_the_top_on_the_structures_mesh": -0.65, "parting_O6–H7_Å": 0.99, "bonded": "O to 1 Ir; C to 1 Ir (×3)"}, "top": {"eV_against_the_top_on_the_structures_mesh": 0.0, "parting_O6–H7_Å": 1.47, "bonded": "O to 1 Ir (×2); C to 1 Ir (×3); H to 1 Ir"}, "after": {"eV_against_the_top_on_the_structures_mesh": -0.41, "parting_O6–H7_Å": 2.44, "bonded": "O to 1 Ir (×2); C to 1 Ir (×3); H to 2 Ir"}}, "at_the_top": {"bonds_to_the_slab_Å": {"O1–Ir(s)": [1.98], "C2–Ir(s)": [2.24], "C3–Ir(s)": [2.12], "C5–Ir(s)": [2.19], "O6–Ir(s)": [2.18], "H7–Ir(s)": [1.74]}, "own_bonds_Å": {"O1–C2": 1.35, "C2–C3": 1.44, "C3–C5": 1.52, "C5–O6": 1.41, "C5–C8": 1.54, "C8–F9": 1.35, "C8–F10": 1.36, "C8–F11": 1.35, "C2–C12": 1.53, "C12–F13": 1.35, "C12–F14": 1.35, "C12–F15": 1.35}, "bader_charge_e": -0.9, "bader_charges_e": {"O1": -0.94, "C2": 0.55, "C3": -0.09, "C5": 0.42, "O6": -0.9, "C8": 1.75, "F9": -0.64, "F10": -0.61, "F11": -0.65, "C12": 1.77, "F13": -0.63, "F14": -0.63, "F15": -0.61}, "work_function_eV": {"clean": 5.53, "with_it": 5.85}, "d_band_centre_of_the_bonded_atoms_when_clean_eV": -2.13, "largest_move_of_a_slab_atom_Å": 0.12, "wavenumbers_cm-1": "932i 46 50 51 56 70 82 129 157 191 200 236 247 288 357 381 403 446 462 488 514 525 541 565 598 665 684 694 793 810 848 891 959 990 1057 1066 1082 1107 1117 1120 1180 1199 1249 1369 3036", "structure_Å": "O1 0.00 0.00 1.97; C2 0.28 -1.32 2.06; C3 -0.69 -2.37 1.90; H4 -0.50 -3.29 2.47; C5 -2.12 -2.26 1.41; O6 -2.55 -3.59 1.21; H7 -3.74 -3.46 0.35; C8 -3.05 -1.58 2.43; F9 -2.82 -0.25 2.53; F10 -2.86 -2.12 3.66; F11 -4.36 -1.74 2.12; C12 1.51 -1.57 2.94; F13 2.58 -0.87 2.50; F14 1.85 -2.88 2.98; F15 1.25 -1.17 4.21; Ir(s) -0.21 0.42 0.05; Ir(s) 0.36 -2.31 0.05; Ir(s) -2.09 -1.40 -0.60; Ir(s) -1.57 -4.09 -0.67; Ir(s) -4.02 -3.18 -1.34"}}, "notes": ["Whatever has over nine atoms other than H is in a wider cell than the rest. Each energy is taken against its own cell's clean slab.", "No barrier was sought between the gas and its adsorbed state."], "run_times": ["a search for a fragment's poses with the learned potential PET-MAD (135 atoms): 1,005 s on 16 vCPUs (AMD EPYC).", "a search for a step's saddles with the learned potential PET-MAD (135 atoms): 1,536 s on 16 vCPUs (Intel Xeon).", "rev-vdW-DF2 search for a saddle and its ends in our DFT code, with the learned potential PET-MAD choosing the steps, 2 runs (135 atoms): 1,683 to 5,760 s each on 16 vCPUs (AMD EPYC, Intel Xeon).", "rev-vdW-DF2 relaxation of a slab in our DFT code (120 atoms): 117 s on 16 vCPUs (AMD EPYC).", "rev-vdW-DF2 single point on a slab in our DFT code, with a search for lower electronic states, 3 runs (120 to 135 atoms): 104 to 699 s each on 16 vCPUs (AMD EPYC).", "r²SCAN+rVV10 single point on a slab in our DFT code, with a search for lower electronic states, 2 runs (120 to 135 atoms): 311 to 334 s each on 16 vCPUs (AMD EPYC).", "optB88-vdW single point on a slab in our DFT code, with a search for lower electronic states, 2 runs (120 to 135 atoms): 120 to 294 s each on 16 vCPUs (AMD EPYC, Intel Xeon).", "RPBE single point on a slab in our DFT code, with a search for lower electronic states, 2 runs (120 to 135 atoms): 76 s each on 16 vCPUs (AMD EPYC).", "searches for saddles and their ends with a learned potential, and not DFT (135 atoms): 8 s on one shared H100.", "rev-vdW-DF2 force constants of an adsorbate by finite differences in our DFT code, 3 runs (135 atoms): 1,572 to 2,590 s each on 16 vCPUs (AMD EPYC)."]}